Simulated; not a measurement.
{"formula": "La2PbSb", "space_group": "Cmcm", "property": "Bader charges", "method": {"name": "r²SCAN+rVV10, with Bader's analysis of the density", "program": "our DFT code", "known_error": "In our tests on over 100 crystals, our DFT code's and VASP's mean charges of an element differed by 0.01 e in the median, and by about 0.3 e at most, in perchlorates, where our DFT code's match a calculation with all the electrons."}, "notes": ["Sites are numbered by element in the order of the structure's list, and are given only where an element's atoms differ by 0.05 e or more.", "A Bader charge is not an oxidation state: in a salt it's usually smaller, and in an alloy it also counts how the atoms share the space.", "Our own script averages the atoms' charges, and gives any maximum of the density on a bond between two like atoms of a non-metal or metalloid to those atoms.", "Electrons between the atoms, as in an electride, count as an atom's unless the density has a maximum there.", "The values leave out spin–orbit coupling."], "structure": {"cell": {"a": 4.716, "b": 25.314, "c": 4.573}, "sites": [["La", "4c", 0, 0.0636, 0.25], ["La", "4c", 0, 0.3142, 0.25], ["Pb", "4c", 0, 0.4538, 0.25], ["Sb", "4c", 0, 0.1877, 0.25]], "relaxed_in": "r²SCAN+rVV10", "starting_structure": "a calculated one from the Alexandria database"}, "values": {"mean_charges_e": {"La": 1.46, "Pb": -1.25, "Sb": -1.67}, "charges_of_unlike_sites_e": {"La1": 1.37, "La2": 1.55}, "mean_basin_volumes_Å3": {"La": 25.6, "Pb": 39.7, "Sb": 45.5}}, "ground_state": {"method": "r²SCAN+rVV10", "program": "our DFT code", "energy_above_hull_meV_per_atom": 3, "magnetic_order": "none"}, "run_times": {"this_property": ["Our DFT code, r²SCAN+rVV10 single point with Bader charges (8 atoms, 324 k-points): 25 s on 16 vCPUs (Intel Xeon)."]}}